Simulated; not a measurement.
{"formula": "Na2BeSe2", "space_group": "Ibam", "property": "relaxed structure and formation energy", "method": {"name": "r²SCAN", "program": "dft", "known_error": "On compounds other than oxides and halides in our tests, it missed measured formation enthalpies by 0.06 eV per atom and volumes by 1.6% on average. Its competing phases and elements may have used any of our builds. Put on one zero, their energies agreed within 0.13 meV per atom in nine of ten, but about one magnetic run in fifty ended in another state."}, "notes": ["A learned potential took the relaxation's first steps, and DFT finished it. No distortion of lower symmetry was looked for, except any that an order of spins or orbitals brings, so the crystal may be unstable against one.", "The hull is built from a list of measured and predicted phases of these elements, in the same method. Most of those were relaxed by a learned potential and then loosely by DFT, which in a few left the potential's cell as it was.", "The formation energy is relative to bcc Na, hcp Be and trigonal Se.", "Our list of phases has no other structure of this formula, so none was compared.", "The gap in r²SCAN is typically 20 to 30% too narrow, by our tests."], "values": {"formation_energy_eV_per_atom": -1.156, "energy_above_hull_meV_per_atom": 0, "cohesive_energy_eV_per_atom": 3.36, "band_gap_eV": 3.51, "gap_is_direct": false, "least_direct_gap_eV": 3.64, "density_g_per_cm3": 3.36, "volume_Å3_per_atom": 21.06, "magnetic_order": "none", "dimensions_of_bonding": 3, "is_polar": false, "nearest_neighbours_Å": {"Be–Se": 2.27, "Na–Se": 2.93}, "neighbours": {"Na": "6 Se at 2.93 to 3.28 Å and 2 Be at 3.00 Å [NaSe₆ octahedron, uneven bonds, angles 67 to 104°]", "Be": "4 Se at 2.27 Å [BeSe₄ tetrahedron, angles 101 to 115°]", "Se": "2 Be at 2.27 Å (79° apart) and 6 Na at 2.93 to 3.28 Å"}, "shortest_distances_of_other_pairs_Å": {"Be–Be": 2.9, "Na–Na": 3.6}, "lowest_mixture_of_other_formulas": [{"formula": "Na2Se", "space_group": "Fm-3m", "share_of_atoms": 0.6, "formation_energy_eV_per_atom": -1.266, "structure_is_from": "the Materials Project"}, {"formula": "BeSe", "space_group": "F-43m", "share_of_atoms": 0.4, "formation_energy_eV_per_atom": -0.939, "structure_is_from": "the Materials Project"}], "energy_above_that_mixture_meV_per_atom": -21}, "structure": {"cell": {"a": 6.21, "b": 11.691, "c": 5.802}, "sites": [["Na", "8j", 0.1722, 0.3577, 0], ["Be", "4a", 0, 0, 0.25], ["Se", "8j", 0.1962, 0.1073, 0]], "relaxed_in": "r²SCAN", "before_relaxation": {"source": "a calculated one, made by putting other elements into a structure from the Materials Project or the Crystallography Open Database and relaxing it with the learned potential PET-OMat", "space_group": "Ibam", "cell": {"a": 6.306, "b": 11.76, "c": 5.842}, "sites": [["Na", "8j", 0.1704, 0.3583, 0], ["Be", "4a", 0, 0, 0.25], ["Se", "8j", 0.1941, 0.107, 0]]}}, "notes_on_the_results": {"notes": ["Through its 6 Se, Na shares faces with 2 Be, edges with 12 Na, and corners with 6 Na (Na–Se–Na 145 to 167°) and 6 Be. Through its 4 Se, Be shares faces with 4 Na, edges with 2 Be, and corners with 12 Na.", "The relaxed crystal is itself among the listed phases, one built by analogy with a form of Na₂ZnSe₂.", "No moments survive from a start with parallel spins.", "The band gap is indirect, from a point near k = (0.57, 0, 0) to Γ. The least direct gap lies at Γ. Here k is in the reciprocal axes of the conventional cell."]}, "run_times": {"relaxation_and_ground_state": ["The learned potential PET-MAD, first guess at the structure, which DFT may not use (10 atoms): 17 s on 4 vCPUs (Intel Xeon).", "r²SCAN single point, 2 runs (10 atoms): 8 s (200 k-points) and 30 s (48 k-points, spin-polarised) on 4 vCPUs.", "r²SCAN relaxation (10 atoms, 48 k-points, 3 steps): 12 s on 4 vCPUs (Intel Xeon 6975P-C).", "r²SCAN single point with band energies, 2 runs (10 atoms, 48 k-points): 7 s (bands at 11 k-points) and 12 s (bands at 77 k-points) on 4 vCPUs (Intel Xeon).", "Together these used 5.7 vCPU-minutes."]}}